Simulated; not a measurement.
{"material": "amorphous Si₈₃Al₁₇ oxide", "nominal_atomic_percent": {"Al": 5.83, "O": 65.69, "Si": 28.47}, "how_its_cells_were_made": "The learned potential PET-MAD-S 1.6 cooled 6 melts of about 102 atoms (starting temperature 3800 to 4500 K) at 83 to 99 K/ps, with its pressure corrected to DFT's, to 45% of their starting temperature, and then to 300 K in a few ps. VASP, in r²SCAN+rVV10 without spin, then relaxed each glass's atoms and volume at 0 K. Springs kept the hot anions from pairing. So fast a quench leaves more disorder than a real glass has, and the composition may really crystallise or unmix.", "cell": "Number 4 of 6. One cell's values scatter about the glass's.", "atoms_in_the_cell": {"Al": 6, "O": 67, "Si": 29}, "structure": {"method": "A learned potential's quench, last relaxed in r²SCAN+rVV10 by our DFT code.", "cubic_cell_side_angstrom": 11.512, "positions_angstrom": {"Al": [[2.58, 2.56, 0.02], [3.49, 1.24, 8.9], [8.9, 7.8, 3.08], [3.17, 11.3, 2.03], [10.71, 6.54, 11.07], [5.79, 7.75, 2.77]], "O": [[6.56, 10.84, 7.43], [6.36, 3.06, 10.96], [7.46, 7.26, 2.1], [7.04, 1.93, 7.38], [8.12, 5.98, 8.81], [4.44, 0.87, 2.47], [4.47, 10.21, 0.73], [1.1, 8.35, 3.11], [5.99, 9.72, 10.2], [9.24, 7.64, 7.21], [4.36, 9.88, 6.11], [10.94, 3.96, 1.93], [1.3, 8.82, 9.98], [6.6, 0.76, 9.64], [6.32, 2.7, 2.01], [10.81, 1.99, 8.51], [9.12, 6.45, 0.17], [5.8, 4.77, 8.73], [2.05, 0.82, 1.04], [3.93, 1.43, 10.71], [0.21, 10.73, 0.04], [3.31, 4.43, 7.91], [10.88, 0.06, 6.6], [5.99, 0.67, 0.38], [8.7, 2.91, 0.87], [0.02, 10.22, 4.5], [8.74, 7.31, 4.7], [3.7, 8.11, 10.57], [7.03, 5.02, 0.95], [8.88, 0.4, 8.22], [4.11, 11.38, 8.18], [0.28, 5.24, 11.37], [2.89, 8.53, 7.98], [4.44, 7.74, 1.64], [9.19, 9.71, 5.8], [9.35, 0.33, 4.48], [4.84, 2.44, 8.82], [6.85, 8.4, 6.04], [4.31, 7.34, 6.18], [7.11, 0.27, 2.74], [2.97, 3.87, 10.42], [6.62, 7.32, 11.2], [2.21, 6.33, 9.36], [9.5, 2.23, 6.19], [2.27, 9.33, 0.88], [9.39, 2.61, 3.4], [2.43, 10.56, 3.38], [5.24, 3.43, 6.38], [10.81, 1.38, 1.34], [0.9, 4.01, 8.93], [8.26, 8.51, 9.5], [5.16, 0.86, 5.87], [0.1, 7.96, 0.6], [5.96, 7.46, 8.71], [0.85, 1.88, 10.72], [10.33, 7.03, 2.57], [5.72, 6.74, 4.14], [7.25, 2.19, 4.83], [1.91, 3.52, 1.29], [1.92, 1.62, 8.43], [8.8, 9.55, 2.91], [7.22, 9.98, 0.91], [6.13, 9.4, 3.19], [6.5, 5.95, 6.59], [1.19, 5.95, 2.14], [10.53, 7.07, 9.45], [2.11, 8.84, 5.46]], "Si": [[0.71, 2.42, 9.09], [5.98, 10.53, 0.08], [0.76, 4.63, 1.27], [7.62, 6.49, 0.66], [3.76, 8.68, 0.57], [10.26, 10.78, 5.31], [7.29, 0.55, 8.18], [9.12, 7.3, 8.76], [0.92, 9.26, 11.47], [7.38, 10.17, 2.55], [8.48, 8.26, 5.93], [6.63, 6.04, 8.19], [6.71, 8.28, 9.89], [9.96, 2.7, 1.89], [2.35, 4.72, 9.22], [4.81, 3.84, 7.9], [2.55, 7.91, 9.41], [5.03, 11.09, 6.89], [0.51, 0.78, 0.46], [8.86, 1.85, 4.72], [7.16, 3.45, 0.82], [5.58, 1.81, 10.35], [6.16, 2.13, 6.04], [5.85, 7.14, 5.67], [10.02, 1.2, 7.36], [5.94, 1.15, 2.05], [1.45, 9.54, 4.14], [3.39, 8.63, 6.43], [0.32, 7.3, 2.24]]}}, "density": {"method": "The volume that VASP's r²SCAN+rVV10 gave after the learned potential's quench.", "known_error": "It was 4% from the measured density (root mean square) in 45 oxide glasses and dense films.", "g_per_cm3": 2.23}, "thermal_conductivity": {"method": "Calculated by the harmonic theory of Allen and Feldman, in r²SCAN+rVV10 without spin, by our plane-wave PAW DFT code. That relaxed the cell's atoms again at its volume, to 0.003 eV/Å, and found its force constants by perturbation theory, at 500 eV and Γ. They were interpolated to 4×4×4 wavevectors, with the long-ranged forces of the Born charges. A mode's diffusivity sums its couplings to the others by the heat flux, and we gave that sum's delta function a Gaussian's standard deviation of 1.5 meV, which is four spacings of the lower half of the modes. The modes have Bose–Einstein statistics, and the structure is frozen at every temperature. Anharmonicity, the long free paths of sound waves, any electrons' heat and a film's interfaces are left out.", "known_error": "It usually reads low, and it failed its check on films. For about 55 bulk oxide glasses at room temperature, it gave a median 0.8 of the measured value, and 0.65 to 1.1 for eight in ten. About a quarter of those were measured as diffusivities, which we multiplied by our own heat capacities. For 19 oxide and nitride films the median was 0.8 too, but that range was 0.5 to 1.6, and it predicted the changes between one laboratory's films no better than assuming none. In–Zn and In–Ga–Zn oxides read 0.45 to 0.75, and no oxide of Hf or Zr could be checked. Other temperatures are nearly unchecked, and the cold values can be much lower still, as Si₃N₄'s was at 100 K.", "at_300_k_w_per_m_k": 0.835, "along_x_y_and_z_at_300_k_w_per_m_k": [0.838, 0.816, 0.851], "by_temperature_w_per_m_k": {"100 K": 0.407, "150 K": 0.571, "200 K": 0.686, "250 K": 0.77, "300 K": 0.835, "400 K": 0.924, "500 K": 0.981, "600 K": 1.02}}, "dielectric_response": {"method": "Perturbation theory in r²SCAN+rVV10 by our DFT code, on a shifted 2×2×2 mesh, with the ions' part from the harmonic modes at Γ. One soft mode can dominate that part in a cell.", "known_error": "These weren't themselves checked against measurements. In 356 oxide cells both constants were a median 2% above those of a method in VASP, whose static constant erred by about 25% against measured oxides. That one was 1.6 to 1.8 times too high for five of nine films with much La or Zr, and only 0.4 to 0.6 of the four highest measured constants, those of Nb₂O₅, SrTa₂O₆, LaLuO₃ and a bismuth borate.", "electronic_dielectric_constant": 2.16, "static_dielectric_constant": 4.12, "mean_born_charges_e": {"Al": 2.62, "O": -1.6, "Si": 3.15}}, "run_times": ["r²SCAN+rVV10 relaxation, perturbation theory with a field and Allen–Feldman sums in our DFT code (102 atoms): 691 s on 16 vCPUs (AMD EPYC)."]}